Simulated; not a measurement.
{"formula": "Te2Se", "space_group": "P6_3mc", "property": "point defect", "of": {"defect": "S on Se's site"}, "method": {"name": "HSE06 supercell at one k-point, with the atoms held where r²SCAN+rVV10 left them after a search in PBEsol, and corrected for its size", "program": "VASP 6.6.1, with our DFT code for the band gap and the permittivities, our DFT code for the step to the valence-band top, and pydefect 0.10.1 for the correction", "known_error": "This sort of defect wasn't checked systematically, but donors' levels deeper than 0.1 eV were 0.3 eV from measured ones on average, and anion vacancies' 0.5 eV. Any check of this hybrid's levels against measurement, here or in the notes, used r²SCAN's step from the supercell's highest filled level to the valence-band top. None was repeated with the hybrid's own step, which is used here. That step is calculated in our DFT code, and is taken to be the same in VASP."}, "notes": ["Charges from +2 to −2 were calculated, in a supercell of 48 atoms whose images lie 10.8 Å apart. There, at one mean-value k-point, away from Γ, VASP relaxed 18 defect structures with PBEsol, and then, with r²SCAN+rVV10, the best at each charge that the defect held. A relaxation stops, often at its first step in the second functional, once it is predicted to gain under 4 meV more in the first or 8 meV in the second, and that gain is counted. One that runs out of steps may have up to 50 meV left. The size correction (after Kumagai and Oba) uses a static permittivity of 18 to 194 by axis.", "An electron that might trap itself beside it wasn't sought. Only the nearest neighbours are listed, so longer bonds may be left out.", "The remaining notes are on the crystal's structure and ground state.", "Without spin–orbit coupling, a narrow gap in r²SCAN+rVV10 of a compound of Sb, Te, Hg or Tl can be too wide as well as too narrow.", "With spin–orbit coupling a gap in r²SCAN+rVV10 is usually too narrow, so it needn't be nearer the real one than the gap without."], "caution": "Some of these results are doubtful; see the notes after them.", "values": {"host_band_gap_eV": 0.8, "stable_charges": [2, 0], "further_charges_may_be_stable": true, "transition_levels": [{"charges": "+2/0", "above_valence_band_eV": null, "below_conduction_band_eV": null}]}, "structure": {"cell": {"a": 4.07, "c": 12.738}, "sites": [["Te", "2a", 0, 0, 0], ["Te", "2b", "1/3", "2/3", 0.1472], ["Se", "2b", "1/3", "2/3", 0.7738]], "relaxed_in": "r²SCAN+rVV10", "starting_structure": "a calculated one from the Open Quantum Materials Database"}, "ground_state": {"method": "r²SCAN+rVV10", "program": "our DFT code", "energy_above_hull_meV_per_atom": 56, "magnetic_order": "none"}, "notes_on_the_results": {"notes": ["VASP then ran HSE06 on two of the defect's structures and on the perfect cell, with the atoms held. Those are the states that were stable in r²SCAN or might become so, and the hybrid hasn't tested any other charge. The valence-band top is the perfect cell's highest level, moved by HSE06's own step from its k-point to the true top, and the gap of 0.8 eV is HSE06's by our DFT code. These values leave out spin–orbit coupling, which narrows the ground state's gap by 0.31 eV. The step from the perfect cell's highest filled level to the valence-band top is 0.16 eV, by two HSE06 runs in our DFT code on r²SCAN+rVV10's structures: the perfect supercell at its one k-point, and the crystal's own cell on a k-mesh. Having only one k-point shifts that level, usually downwards through the exact exchange, and counting the step from it cancels that error.", "As the Fermi level rises through the gap, the defect's charge goes from +2 to 0. A charge between +2 and 0 may be stable too. No negative state was found to be stable in the gap.", "Counting from the valence-band top, the study from r²SCAN+rVV10's energies, in the same gap, has no level in the gap.", "At a charge of 0, it has 3 Te at 2.71 Å, where Se had 3 Te at 2.85 Å. At a charge of +2, it has 1 Se at 2.20 Å and 2 Te at 2.71 to 3.04 Å, where Se had 3 Te at 2.85 Å (of which 1 Te is now 3.76 Å away), and lies 1.0 Å off the site, and one Se atom has moved 1.0 Å towards the defect's site.", "That near the valence-band top, and at so high a charge, (+2/0) may not lie in the gap at all, given the error of the correction for the cell's size.", "With two or more holes, this defect may have a lower structure than the search found, since the atoms around it can then bond or move in more ways than were tried. So the values that this is likeliest to change aren't given, and the others are for the structures that were found.", "The remaining notes are on the crystal's structure and ground state.", "The crystal's relaxation began in space group Cmc2_1 with 6 atoms in the primitive cell, and ended within 0.03 Å of the higher symmetry of space group P6_3mc.", "The crystal lies 56 meV per atom above another structure of this formula, one from our own calculations in space group C2, whose strongest bonds, judged by their lengths, form chains."]}, "run_times": {"this_property": ["Our DFT code, r²SCAN single point, 2 runs (6 atoms): 11 s (48 k-points) and 18 s (243 k-points) on 4 vCPUs (AMD EPYC).", "Our DFT code, r²SCAN single point with band energies, 4 runs (6 atoms, 128 k-points): from 14 s (bands at 10 k-points) to 35 s (bands at 147 k-points) on 4 vCPUs (AMD EPYC), summing to 93 s.", "Our DFT code, HSE06 single point with band energies (6 atoms, 96 k-points, bands at 9 k-points): 2.6 min on 16 vCPUs (AMD EPYC).", "Our DFT code, r²SCAN single point with band energies (6 atoms, 96 k-points, bands at 4 k-points): 12 s on 4 vCPUs (AMD EPYC).", "Our DFT code, r²SCAN DFPT Γ-point phonons, permittivity and Born charges with their ground state (6 atoms, 243 k-points, 784-point k-mesh for the density and further k-points of its own for the field's response): 1.7 min on 16 vCPUs (AMD EPYC).", "pydefect, finite-size charge corrections, 18 runs: 3 s each on 4 vCPUs (AMD EPYC), summing to 54 s.", "Our DFT code, HSE06 single point of the perfect supercell for the step to the valence-band top (48 atoms, 1 k-point): 43 s on 16 vCPUs (Intel Xeon).", "Our DFT code, HSE06 single point with band edges for the step to the valence-band top (6 atoms, 98 k-points): 47 s on 16 vCPUs (Intel Xeon).", "Its runs, timed or not, include those on the perfect crystal, and the semilocal search for the defect's structures."]}}